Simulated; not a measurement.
{"formula": "Rb2TeI4Br2", "space_group": "C2/m", "property": "relaxed structure and formation energy", "method": {"name": "r²SCAN+rVV10", "program": "our DFT code"}, "notes": ["A learned potential took the relaxation's first steps, and DFT finished it. No distortion of lower symmetry was looked for, except any that an order of spins or orbitals brings, so the crystal may be unstable against one.", "The values with spin–orbit coupling rest on a further run, with no atom moved. All the others leave it out. In our tests on six compounds, our DFT code and VASP differed by 0.01 eV per atom on average in the coupling's effect on the formation energy.", "The hull is built from a list of measured and predicted phases of these elements, in the same method. Most of those were relaxed by a learned potential and then loosely by DFT, which in a few left the potential's cell as it was.", "The formation energy is relative to bcc Rb, trigonal Te, solid I₂ and solid Br₂.", "Our list of phases has no other structure of this formula, so none was compared.", "The gap of a halide in r²SCAN+rVV10 is typically 25 to 35% too narrow, by our tests.", "With spin–orbit coupling a gap in r²SCAN+rVV10 is usually too narrow, so it needn't be nearer the real one than the gap without."], "values": {"formation_energy_eV_per_atom": -0.983, "energy_above_hull_meV_per_atom": 5, "cohesive_energy_eV_per_atom": 2.42, "band_gap_eV": 1.7, "gap_is_direct": false, "least_direct_gap_eV": 2.0, "density_g_per_cm3": 4.49, "volume_Å3_per_atom": 39.71, "magnetic_order": "none", "formation_energy_with_spin_orbit_eV_per_atom": -0.972, "band_gap_with_spin_orbit_eV": 1.57, "least_direct_gap_with_spin_orbit_eV": 1.73, "dimensions_of_bonding": 3, "is_polar": false, "nearest_neighbours_Å": {"Te–Br": 2.72, "Te–I": 2.94, "Rb–Br": 3.47}, "neighbours": {"Rb": "3 Br (1 at 3.47 and 2 at 4.07 Å) and 8 I at 3.84 to 4.08 Å [1 more Br at 4.86 Å]", "Te": "2 Br at 2.72 Å and 4 I at 2.94 Å [TeBr₂I₄ octahedron]", "I": "1 Te at 2.94 Å and 4 Rb at 3.84 to 4.08 Å", "Br": "1 Te at 2.72 Å and 3 Rb (1 at 3.47 and 2 at 4.07 Å)"}, "lowest_mixture_of_other_formulas": [{"formula": "Rb2TeI6", "space_group": "P2_1/c", "share_of_atoms": 0.667, "formation_energy_eV_per_atom": -0.887, "structure_is_by_analogy": true}, {"formula": "Rb2TeBr6", "space_group": "I4/m", "share_of_atoms": 0.333, "formation_energy_eV_per_atom": -1.188, "structure_is_from": "the Materials Project"}], "energy_above_that_mixture_meV_per_atom": 5}, "structure": {"cell": {"a": 13.539, "b": 8.131, "c": 8.327, "beta": 128.76}, "sites": [["Rb", "4i", 0.2485, 0, 0.7786], ["Te", "2a", 0, 0, 0], ["I", "8j", 0.0329, 0.2539, 0.282], ["Br", "4i", 0.2533, 0, 0.2002]], "relaxed_in": "r²SCAN+rVV10", "before_relaxation": {"source": "a calculated one from the Alexandria database", "space_group": "C2/m", "cell": {"a": 14.096, "b": 8.29, "c": 8.467, "beta": 126.86}, "sites": [["Rb", "4i", 0.248, 0, 0.7703], ["Te", "2a", 0, 0, 0], ["I", "8j", 0.0312, 0.2519, 0.2774], ["Br", "4i", 0.2397, 0, 0.1818]]}}, "notes_on_the_results": {"notes": ["No moments survive from a start with parallel spins.", "The band gap is indirect, from the zone-boundary point k = (0.5, 0.5, −0.5) to the zone-boundary point k = (1, 0, −0.5). The least direct gap lies at the zone-boundary point k = (0.5, 0.5, 0). Here k is in the reciprocal axes of the conventional cell."], "on_the_method": {"known_error": "On compounds with a large volume per atom in our tests, it missed measured formation enthalpies by 0.06 eV per atom and volumes by 1.7% on average. Its competing phases and elements may have used any of our builds. Put on one zero, their energies agreed within 0.13 meV per atom in nine of ten, but about one magnetic run in fifty ended in another state."}}, "run_times": {"relaxation_and_ground_state": ["The learned potential PET-MAD, first guess at the structure, which DFT may not use (9 atoms): 12 s on 4 vCPUs (AMD EPYC).", "Our DFT code, r²SCAN+rVV10 single point, 2 runs (9 atoms): 5 s (16 k-points) and 13 s (3×3×3 k-mesh, spin-polarised) on 4 vCPUs (AMD EPYC).", "Our DFT code, r²SCAN+rVV10 relaxation, 2 runs (9 atoms): 12 s (3×3×3 k-mesh, 7 steps) and 18 s (5×5×5 k-mesh, 2 steps) on 16 vCPUs (Intel Xeon).", "Our DFT code, r²SCAN+rVV10 single point with band energies, 2 runs (9 atoms, 3×3×3 k-mesh): 7 s (bands at 43 k-points) and 21 s (bands at 75 k-points) on 16 vCPUs.", "Our DFT code, r²SCAN+rVV10 single point with band energies (9 atoms, 3×3×3 k-mesh, bands at 15 k-points): 7 s on 4 vCPUs (AMD EPYC).", "Our DFT code, r²SCAN+rVV10+SOC single point with band energies, 2 runs (9 atoms, 16 k-points): 16 s (bands at 9 k-points) and 16 s (with a search for the band edges over many further k-points) on 16 vCPUs (Intel Xeon).", "Together these used 26 vCPU-minutes."]}}